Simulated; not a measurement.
{"property": "capture of carriers at a defect's level", "host": "rock-salt MgO", "formula": "MgO", "space_group": "Fm-3m", "defect": "Ag on a site of Mg", "symbol": "Ag_Mg", "level": "(+1/0)", "series": ["Capture at the levels of Ag_Mg in rock-salt MgO", "Capture at the (+1/0) level of Ag_Mg in rock-salt MgO, alone and with a neighbouring defect", "Capture at the (+1/0) level of defects on a site of Mg in rock-salt MgO", "Capture at the (+1/0) level of Ag on a cation's site, in several hosts"], "method": "Every value is calculated by DFT, and not measured, in our plane-wave PAW DFT code. Each is under its method's name: the screened hybrid HSE06; DD-r²SCAN, which is r²SCAN with a share of 1/ε∞ = 0.333 of unscreened exact exchange; the middle-range hybrid HISS; or plain r²SCAN, whose gap is too narrow. The cell has 160 sites, on r²SCAN's lattice, with one mean-value k-point and smooth cutoffs centred on 510 eV (HSE06 and HISS) and 540 eV (DD-r²SCAN and r²SCAN). Each charge's start came from a search of many sites, shapes and spins in r²SCAN and HSE06. HSE06 relaxed those starts. To find two states that a downhill path joins, one charge's structure is then given the other charge and relaxed. Each method relaxed both states at those spins, and followed each along the line through the minima, with closed shells kept unpolarised. Lower electronic states were searched for at both minima's structures, and not at the other points. The points take a looser SCF tolerance than the default, which moved a test's energy by under 0.2 meV. Where the carrier leaves its orbital on the defect, the difference of the two curves is extended as a straight line. Levels have Kumagai and Oba's correction (Phys. Rev. B 89, 195205), and count from that method's own band edges. The ions beyond the cell are added, as a second vibration that a point charge displaces, to the relaxation energies, Huang–Rhys factors, light, barriers and cross-sections. Cross-sections follow Alkauskas, Yan and Van de Walle (Phys. Rev. B 90, 075202), on each method's anharmonic curves. All take HSE06's electron–phonon coupling with the bands within 26 meV of the edge, uncorrected for the cell's charge, and a point charge's Sommerfeld factor at HSE06's harmonic mean mass. That analysis is by our own code. There is no spin–orbit coupling, dispersion term, vibrational entropy or narrowing of the gap by vibrations.", "lab_check": {"result": "This kind missed most of the marks that were set before it was compared with measurements. Only its levels passed. The figures are HSE06's, mostly for Si, Ge and GaN, and no gate oxide or silicon nitride was checked.", "levels": "Passed in HSE06 and DD-r²SCAN, and missed in the other two. 55 of 57 were found, and missed by 0.13 eV on average (10% of the gap), and by up to 0.67. DD-r²SCAN's missed by 0.13, HISS's by 0.18 and r²SCAN's by 0.28. Differences within a host missed by 0.14 eV, which is 90% of their mean size, though those over 0.2 eV had the right sign in 93% of pairs. The only three in oxides (Ga₂O₃ and ZnO) were all about 0.4 eV too shallow (34 to 71% of their depth). HSE06's gaps of GaN and AlN are 8% too narrow, and the other hybrids' 5 to 16% too wide. Oxides' gaps may be further off.", "relaxation_energies": "Missed. 20 were too large by 0.17 eV on average (53% of the measured mean), as an offset and not a factor, and the other hybrids' were larger still. In GaN about 0.07 eV of that comes from how the measured ones are defined. Changes within a host were good to 28%, and those over 0.1 eV had the right sign in 96% of pairs. Ten phonon energies were 37% too low, largely as they leave out the ions beyond the cell.", "light": "Missed. All 16 energies were too low, by 0.45 eV on average (17%; DD-r²SCAN's missed by 12% and HISS's by 11%) and by up to 1.3 in ZnO, though changes over 0.2 eV within a host all had the right sign. Ten widths in GaN were within 11% on average, but their order was unreliable.", "cross_sections": "Missed badly. 30 of 44 got a value. The 16 that release under three times their relaxation energy were off by a median factor of 10, and by up to 10⁵. The other 14 were off by a median factor of about 6,000, and by up to 10¹⁰ or more, nearly all too low, as were all 7 at attractive centres.", "barriers": "Missed. The cross-sections' own had a value for only 11, which missed by 0.02 eV on average, or as much as their size. Of the 16 classical barriers on the curves, 8 were under 0.1 eV, and the rest were 0.12 to 2.3 eV. So a high barrier or a small cross-section here doesn't show that the real capture is slow."}, "known_error": "A random sample, of 69 levels of 25 defects, was repeated in HSE06 in a cell about twice as large, at one k-point. In gaps over 2 eV the levels moved by 0.3% of the gap on average, the relaxation energies by 1.5% of their mean and the barriers by 5% of theirs. In narrower gaps those were 1.3%, 7% and 27%, the last mostly in a few cases. Cross-sections typically moved under twofold, but at worst by over 10⁵ (in Ge). By the later, fuller set of those repeats, about one in nine distances between the minima, and one in seven Huang–Rhys factors, moved by 10% or more. Searching 26 crossings in all coordinates changed their barriers by about 20% of their mean, and lowered 5 by over 0.1 eV. In a small cell, VASP's HSE06 repeated 172 sums of the two relaxation energies to 0.3% of their mean in the wider gaps, and to 0.5% in the narrower. In one more it ended in another electronic state, and was 55% higher. A barrier that rests on an extended curve is rough. Searching 47 defects again, with three times the random moves, found a state that was over 0.1 eV lower at 5 of their 154 stable charges (3%), all in oxides.", "definitions": "Q is the mass-weighted distance along the straight line from the higher charge's minimum (x = 0) to the lower's (x = 1). A charge's relaxation energy is its energy at the other's structure above its own minimum. Its phonon energy is from the cell's curvature along Q about that minimum, and its Huang–Rhys factor counts the phonons in its relaxation. A barrier on the curves is the least classical energy at which the two states meet, with the carrier at its band's edge. Tunnelling or a crossing off the line can make a real activation energy far lower, and a repulsive centre's field adds to it. Marcus's is (released − λ)²/4λ, for the mean relaxation energy λ, where the two are within twofold. A capture is inverted if it releases more than the final charge's relaxation energy. Light's energies are vertical ones, between the level and that band's edge. They're given where they lie in the gap and both charges keep the carrier on the defect, and don't show that it glows. A width is at half height, for a Gaussian. It takes one vibration along the line for all those in the cell, and so is narrower than they would give wherever soft and stiff ones both take part. A cross-section is for direct capture by many phonons alone, into one final structure, and is the coefficient over √(3kT/m), with the density-of-states mass. It leaves out capture through excited or hydrogen-like states, other vibrations, Auger capture and light, so a real one can be far larger. The carrier is taken to be in its band, though many oxides trap holes by themselves. A host's atom between the sites, with an empty site beside it, has sometimes just swung aside by about 1 Å, with its bonds whole. A small v is a vacancy.", "band_gap_eV": {"HSE06": 6.54, "DD-r²SCAN": 8.62, "HISS": 7.81, "r²SCAN": 5.69}, "level_above_valence_band_eV": {"HSE06": 1.64, "DD-r²SCAN": 2.55, "HISS": 2.02, "r²SCAN": 1.16}, "distance_between_the_minima_u½Å": {"HSE06": 1.31, "DD-r²SCAN": 1.36, "HISS": 1.36, "r²SCAN": 1.23}, "longest_move_of_an_atom_Å": {"HSE06": 0.16, "DD-r²SCAN": 0.17, "HISS": 0.17, "r²SCAN": 0.15}, "part_of_each_relaxation_energy_from_ions_beyond_the_cell_eV": 0.42, "states": [{"charge": 1, "net_spin_μB": 2, "structure_in_HSE06": "One Ag lies on a 6-fold site of Mg, with 6 O at 2.15 Å.", "relaxation_energy_eV": {"HSE06": 1.08, "DD-r²SCAN": 1.17, "HISS": 1.17, "r²SCAN": 0.98}, "phonon_energy_meV": {"HSE06": 58, "DD-r²SCAN": 60, "HISS": 60, "r²SCAN": 58}, "Huang_Rhys_factor": {"HSE06": 16.0, "DD-r²SCAN": 17.0, "HISS": 17.0, "r²SCAN": 14.0}}, {"charge": 0, "net_spin_μB": 1, "structure_in_HSE06": "One Ag lies on a 6-fold site of Mg, with 6 O at 2.17 to 2.31 Å.", "relaxation_energy_eV": {"HSE06": 1.19, "DD-r²SCAN": 1.28, "HISS": 1.3, "r²SCAN": 1.09}, "phonon_energy_meV": {"HSE06": 61, "DD-r²SCAN": 62, "HISS": 62, "r²SCAN": 61}, "Huang_Rhys_factor": {"HSE06": 17.0, "DD-r²SCAN": 19.0, "HISS": 19.0, "r²SCAN": 16.0}}], "electron_capture": {"reaction": "Ag_Mg(+1) + e⁻ → Ag_Mg(0)", "centre": "attractive", "energy_released_eV": {"HSE06": 4.9, "DD-r²SCAN": 6.08, "HISS": 5.79, "r²SCAN": 4.54}, "barrier_rests_on_an_extended_curve_in": "HSE06, DD-r²SCAN, HISS and r²SCAN", "barrier_on_the_curves_eV": {"HSE06": "over 2.5", "DD-r²SCAN": "over 2.5", "HISS": "over 2.5", "r²SCAN": "over 2.5"}, "Marcus's_barrier_eV": {"HSE06": "over 2.5", "DD-r²SCAN": "over 2.5", "HISS": "over 2.5", "r²SCAN": "over 2.5"}, "emitted_light_eV": {"HSE06": 3.71, "DD-r²SCAN": 4.8, "HISS": 4.5, "r²SCAN": 3.44}, "its_width_at_0_K_eV": {"HSE06": 0.7, "DD-r²SCAN": 0.68, "HISS": 0.73, "r²SCAN": 0.64}, "absorbed_light_that_frees_the_carrier_eV": {"HSE06": 5.97, "DD-r²SCAN": 7.24, "HISS": 6.97, "r²SCAN": 5.52}, "doubts_on_the_cross_section": "In HSE06 the capture releases over three times its relaxation energy, where one vibration gives far too little, and other routes usually take over. An attractive centre often captures much faster through its hydrogen-like states.", "direct_multiphonon_cross_section_at_300_K_cm²": {"HSE06": "under 1e-24", "DD-r²SCAN": "under 1e-24", "HISS": "under 1e-24", "r²SCAN": "under 1e-24"}, "in_HSE06": {"coupling_eV_per_u½Å": 0.1, "coupling_taken_at": "Ag_Mg(0)", "Sommerfeld_factor_at_300_K": 9.9}}, "hole_capture": {"reaction": "Ag_Mg(0) + h⁺ → Ag_Mg(+1)", "centre": "neutral", "energy_released_eV": {"HSE06": 1.64, "DD-r²SCAN": 2.55, "HISS": 2.02, "r²SCAN": 1.16}, "barrier_rests_on_an_extended_curve_in": "r²SCAN", "barrier_on_the_curves_eV": {"HSE06": 0.09, "r²SCAN": 0.01}, "Marcus's_barrier_eV": {"HSE06": 0.06, "DD-r²SCAN": 0.36, "HISS": 0.12, "r²SCAN": 0.0}, "emitted_light_eV": {"HSE06": 0.57, "DD-r²SCAN": 1.38, "HISS": 0.84, "r²SCAN": 0.18}, "its_width_at_0_K_eV": {"DD-r²SCAN": 0.65, "HISS": 0.65}, "absorbed_light_that_frees_the_carrier_eV": {"HSE06": 2.83, "DD-r²SCAN": 3.82, "HISS": 3.31, "r²SCAN": 2.25}, "doubts_on_the_cross_section": "The coupling along the line is very weak, as it is where symmetry forbids it, so other vibrations, or a band just past the edge, may carry the capture. With the coupling at Ag_Mg(0) instead, HSE06 gives 9.9e-23 cm².", "direct_multiphonon_cross_section_at_300_K_cm²": {"HSE06": 1.6e-19, "DD-r²SCAN": 2.2e-22, "HISS": 3.2e-20, "r²SCAN": 6.2e-19}, "its_range_among_the_hybrids_in_decades": 2.9, "in_HSE06": {"coupling_eV_per_u½Å": 0.0004, "coupling_taken_at": "Ag_Mg(+1)", "Sommerfeld_factor_at_300_K": 1.0, "coefficient_at_300_K_cm³_per_s": 1.2e-12, "cross_section_cm²": {"150 K": 1.9e-19, "450 K": 1.6e-19}, "its_activation_energy_near_300_K_eV": 0.0}}, "agreement_between_methods": {"the_level_lies": {"in the gap's lower half": "HSE06, DD-r²SCAN, HISS and r²SCAN"}, "the_lower_barrier_on_the_curves_is": {"the hole's": "HSE06, DD-r²SCAN, HISS and r²SCAN"}, "the_electron's_capture_is": {"inverted": "HSE06, DD-r²SCAN, HISS and r²SCAN"}, "the_hole's_capture_is": {"inverted": "HSE06, DD-r²SCAN, HISS and r²SCAN"}, "range_of_λ_among_the_hybrids_as_percent_of_its_mean": 9}, "atoms_in_HSE06": {"orbital_that_takes_the_carrier": "By Löwdin's projections at x = 0.5 and one k-point, which can make like atoms differ, it has 35% on Ag1 (mostly d), 20% on O5 (mostly p) and 20% on O6 (mostly p), and 1% on the half of the atoms that is furthest from the defect.", "bonds_and_near_distances_that_change_most_Å_from_+1_to_0": ["O5–Ag1 2.146 → 2.311", "O6–Ag1 2.147 → 2.311", "O5–Mg4 2.107 → 1.965", "Mg5–O6 2.107 → 1.965", "O1–Mg3 2.106 → 2.056", "Mg2–O3 2.106 → 2.056"], "columns": "atom | place at x = 0, in Å from the defect's middle | move to x = 1, in Å | moments at x = 0 and 1, in μB | Bader charges likewise", "nearest_atoms": ["Ag1 | 0.00 0.00 0.00 | 0.00 0.00 0.00 | 0.77 0.49 | 1.15 0.91", "O1 | 2.15 0.00 0.00 | 0.03 0.00 0.00 | 0.18 0.12 | -1.52 -1.58", "O2 | 0.00 0.00 2.15 | 0.00 0.00 0.03 | 0.18 0.12 | -1.52 -1.57", "O3 | -2.15 0.00 0.00 | -0.03 0.00 0.00 | 0.18 0.12 | -1.52 -1.58", "O4 | 0.00 0.00 -2.15 | 0.00 0.00 -0.03 | 0.18 0.12 | -1.52 -1.57", "O5 | 0.00 -2.15 0.00 | 0.00 -0.17 0.00 | 0.18 -0.01 | -1.52 -1.67", "O6 | 0.00 2.15 0.00 | 0.00 0.17 0.00 | 0.18 -0.01 | -1.52 -1.67", "Mg1 | 0.00 -2.13 2.13 | 0.00 -0.01 -0.04 | 0.00 0.00 | 1.74 1.74", "Mg2 | -4.25 0.00 0.00 | 0.02 0.00 0.00 | 0.01 0.01 | 1.74 1.74", "Mg3 | 4.25 0.00 0.00 | -0.02 0.00 0.00 | 0.01 0.01 | 1.74 1.74", "Mg4 | 0.00 -4.25 0.00 | 0.00 -0.02 0.00 | 0.01 0.00 | 1.74 1.74", "Mg5 | 0.00 4.25 0.00 | 0.00 0.02 0.00 | 0.01 0.00 | 1.74 1.74"]}, "curves_in_HSE06": {"columns": "x | Q in u½Å | the cell's energy in eV above its own minimum, of Ag_Mg(+1) | of Ag_Mg(0). Brackets mark a point that the curve leaves out, as one charge's electrons are changing their state there or before it, and a dash one that wasn't obtained.", "points": ["-1.77 | -2.31 | 2.631 | –", "-1.34 | -1.75 | 1.423 | –", "-0.90 | -1.18 | 0.617 | –", "-0.45 | -0.59 | 0.149 | (1.311)", "0.00 | 0.00 | 0.000 | 0.767", "0.25 | 0.33 | 0.043 | 0.430", "0.50 | 0.65 | 0.169 | 0.191", "0.75 | 0.98 | 0.374 | 0.048", "1.00 | 1.31 | 0.656 | 0.000", "1.43 | 1.87 | 1.314 | 0.141", "1.88 | 2.46 | (2.226) | 0.606", "2.34 | 3.05 | (3.136) | 1.411", "2.79 | 3.65 | – | 2.618"]}, "host_crystal": {"primitive_cell_Å": ["2.1019 -2.1019 0.0000", "-2.1019 0.0000 -2.1019", "2.1019 2.1019 0.0000"], "supercell_matrix": [[1, 4, 5], [-1, -2, 3], [3, -2, -1]], "nearest_image_Å": 12.6, "means_over_directions_in_r²SCAN": {"optical_permittivity": 3.01, "static_permittivity": 9.8, "mean_longitudinal_optical_phonon_meV": 89}, "masses_of_one_band_and_valley_in_HSE06": {"electron": {"density_of_states": 0.36, "harmonic_mean": 0.36}, "hole": {"density_of_states": 2.3, "harmonic_mean": 0.86}}}, "run_times": ["HSE06 relaxation and search for lower electronic states in our DFT code, 3 runs (160 atoms): 22 to 36 s each on one H100.", "HSE06 in our DFT code: both charges' relaxations, the points of both curves, and the searches for lower electronic states (160 atoms): 200 s on one H100.", "HSE06 relaxation of the perfect supercell, and band edges in the primitive cell, in our DFT code (160 atoms): 14 s on one H200.", "HSE06 electron–phonon couplings with the band edges in our DFT code (160 atoms): 142 s on one H100.", "DD-r²SCAN in our DFT code: both charges' relaxations, the points of both curves, and the searches for lower electronic states (160 atoms): 275 s on one H100.", "DD-r²SCAN relaxation of the perfect supercell, and band edges in the primitive cell, in our DFT code (160 atoms): 20 s on one H200.", "HISS in our DFT code: both charges' relaxations, the points of both curves, and the searches for lower electronic states (160 atoms): 234 s on one H100.", "HISS relaxation of the perfect supercell, and band edges in the primitive cell, in our DFT code (160 atoms): 35 s on one H200.", "r²SCAN in our DFT code: both charges' relaxations, the points of both curves, and the searches for lower electronic states (160 atoms): 900 s on 32 vCPUs (AMD EPYC 9755).", "r²SCAN relaxation of the perfect supercell, and band edges in the primitive cell, in our DFT code (160 atoms): 13 s on 32 vCPUs (AMD EPYC)."]}